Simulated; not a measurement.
{"formula": "Fe3Ni6Rh", "space_group": "P2_1/m", "property": "Bader charges", "method": {"name": "r²SCAN, with Bader's analysis of the density", "program": "our DFT code", "known_error": "In our tests on over 100 crystals, our DFT code's and VASP's mean charges of an element differed by 0.01 e in the median, and by about 0.3 e at most, in perchlorates, where our DFT code's match a calculation with all the electrons."}, "notes": ["Sites are numbered by element in the order of the structure's list, and are given only where an element's atoms differ by 0.05 e or more.", "A Bader charge is not an oxidation state: in a salt it's usually smaller, and in an alloy it also counts how the atoms share the space.", "Our own script averages the atoms' charges, and gives any maximum of the density on a bond between two like atoms of a non-metal or metalloid to those atoms.", "Electrons between the atoms, as in an electride, count as an atom's unless the density has a maximum there.", "The remaining notes are on the crystal's structure and ground state.", "r²SCAN puts the magnetic metals Cr, Fe and Co too low in energy beside many of their compounds, so one that has been made can seem unstable, most of all where that element is among its competing phases.", "r²SCAN can give a metal moments that are too large, or that the real one lacks, and can choose the wrong order."], "caution": "The crystal's structure or ground state is in some doubt; see the notes after the results.", "structure": {"cell": {"a": 6.703, "b": 4.099, "c": 8.745, "beta": 109.2}, "sites": [["Fe", "2e", 0.0905, 0.25, 0.2284], ["Fe", "2e", 0.2986, 0.25, 0.0305], ["Fe", "2e", 0.6936, 0.25, 0.6332], ["Ni", "2e", 0.1077, 0.25, 0.741], ["Ni", "2e", 0.3085, 0.25, 0.5368], ["Ni", "2e", 0.4929, 0.25, 0.3271], ["Ni", "2e", 0.4993, 0.25, 0.8317], ["Ni", "2e", 0.6916, 0.25, 0.1298], ["Ni", "2e", 0.8952, 0.25, 0.9333], ["Rh", "2e", 0.8932, 0.25, 0.4297]], "relaxed_in": "r²SCAN", "starting_structure": "a calculated one from the Alexandria database"}, "values": {"mean_charges_e": {"Fe": 0.44, "Ni": -0.16, "Rh": -0.36}, "charges_of_unlike_sites_e": {"Fe1": 0.41, "Fe2": 0.47, "Fe3": 0.45, "Ni1": -0.11, "Ni2": -0.1, "Ni3": -0.18, "Ni4": -0.15, "Ni5": -0.15, "Ni6": -0.27}, "mean_basin_volumes_Å3": {"Fe": 10.5, "Ni": 11.2, "Rh": 14.4}}, "ground_state": {"method": "r²SCAN", "program": "our DFT code", "energy_above_hull_meV_per_atom": 78, "magnetic_order": "ferromagnetic"}, "notes_on_the_results": {"notes": ["The remaining notes are on the crystal's structure and ground state.", "The ground state leaves out spin–orbit coupling, which is strong on Rh, and can change or remove the moments, and with them the order and any gap."]}, "run_times": {"this_property": ["Our DFT code, r²SCAN single point with Bader charges (20 atoms, 384 k-points, spin-polarised): 4.2 min on 16 vCPUs (Intel Xeon)."]}}